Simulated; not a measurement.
{"material": "amorphous SiO₂/largely crystalline HfO₂ with an oxide layer of 50% Be and 50% In", "family": "dipole layers between amorphous silica and largely crystalline hafnia", "design": {"dopant": "Be", "codopant": "In", "share": 50}, "added_cations_1e14_per_cm2": {"Be": 3.63, "In": 3.63}, "method": "Learned potentials made this structure. NEP89 quenched the two films, and PET-MAD relaxed them, and then, with every mass set to 25 u, melted the middle of the stack at 5000 K, held it at 3200 K for 4.5 ps, cooled it to 1400 K in 9 ps and then to 100 K, and relaxed it. r²SCAN at 500 eV (PAW, Γ point, dipole correction) then relaxed it for up to 12 steps, towards 0.12 eV/Å. Atoms tagged 0 stayed where the potentials put them, and those tagged 2 moved as one body. The undoped stacks' and crystalline oxides' values were calculated beforehand in the DFT code, with the same PAW files. A threshold shift is the vacuum step of a blank, which is the same stack with a layer of HfO₂, less this stack's.", "check_against_measurements": "This method missed its check: for six elements, differences between mean shifts were 0.32 V off, where 0.25 was allowed and predicting no change gives 0.44. That supports a large change's direction, and not its size. The other quantities are unchecked. No measured shift was compared for Be. No measured shift was compared for In.", "limits": "There is no silicon channel, gate metal or fixed charge, and the layer was put at the interface by hand. The potentials have no explicit long-range electrostatics. PET-MAD's energies favour large dipoles more than r²SCAN's do, so it probably exaggerates differences between layers. The slab's free faces can set its gap. The melt's height is fixed by an assumed volume for each oxide, which the added thickness mostly repeats.", "note": "This is one small glass. Its step scatters from glass to glass by 0.6 to 1.2 V, depending on the layer, so only the mean of many is a prediction. A state's shares are as the DFT code divides it among the atoms, and another division would give other shares.", "zero_of_the_shifts": "The blank only adds HfO₂ to HfO₂, which should shift nothing, yet its vacuum step lies 0.26 ± 0.05 V from that of the stack with no layer, for an unknown cause. So the zero of these shifts is unsure by about that much, and those from the blank were mostly more negative than the measured ones. This layer's mean shift is negative from the blank and positive from the stack with no layer, so the calculation doesn't show which way it moves a threshold.", "threshold_shift_of_all_cells_V": {"mean": -0.078, "standard_error": 0.077, "cells": 125, "mean_from_the_stack_with_no_layer": 0.182}, "r2SCAN": {"vacuum_step_hafnia_less_silica_eV": -1.903, "slab_gap_eV": 3.841, "highest_filled_state_shares": {"Si": 0.03, "O": 0.95, "Hf": 0.0, "Be": 0.02, "In": 0.01}, "lowest_empty_state_shares": {"Si": 0.05, "O": 0.55, "Hf": 0.07, "Be": 0.02, "In": 0.31}, "threshold_shift_V": -0.238, "largest_force_left_eV_per_angstrom": 0.089, "dopants": {"Be": {"effective_coordination_number": 3.12, "oxygen_bond_angstrom": 1.56, "share_of_its_oxygens_on_Si": 0.62, "share_of_its_oxygens_on_Hf": 0.62}, "In": {"effective_coordination_number": 4.78, "oxygen_bond_angstrom": 2.128, "share_of_its_oxygens_on_Si": 0.42, "share_of_its_oxygens_on_Hf": 0.74}}, "Si_O_Si_bridges": 38, "oxygens_on_one_Si": 20, "O_O_bonds": 0}, "structure_from_the_learned_potentials": {"cell_angstrom": [10.5, 10.5, 28.0], "elements": "Si Si O O O Si O Si Si O O Si O O Si O O O O O O Si O O Si Si Si Si O O O Si O O O O Si O Si O O O O O Si O O O Si O O Si O Si O O Si O O O Si O Si O O O O O Si O Si O Hf O Hf O O O O O O O O O Hf Hf Hf Hf O O O O O O O Hf Hf Hf O O O O O Hf Hf O O O O Hf O Hf O O O Hf O Hf Hf O Hf O O Hf O O O O Hf Hf Hf O Hf O O O O O Hf O Hf O O O O O O O Be O Be In O O O Be In O In Be O In", "tags": "110100111011100001001011010000100110001000000011011111000101111100111011111111111121212121222112112221222221222212122122121212212121112121111222111111111111111111", "positions_angstrom": [[9.234, 5.577, 11.647], [6.709, 9.108, 9.588], [6.332, 1.3, 5.128], [4.658, 4.393, 12.278], [5.314, 8.679, 8.335], [4.929, 1.329, 5.981], [8.101, 0.952, 13.575], [7.141, 5.161, 9.604], [4.664, 9.946, 13.76], [9.841, 3.925, 6.855], [5.913, 4.196, 10.07], [6.003, 9.16, 18.07], [10.114, 5.07, 10.391], [1.359, 10.039, 5.374], [8.41, 9.022, 7.322], [3.289, 8.158, 5.554], [5.456, 6.79, 6.351], [7.793, 5.805, 10.928], [3.045, 9.826, 7.567], [9.927, 9.384, 6.893], [4.025, 6.239, 10.364], [8.284, 3.799, 7.316], [1.982, 0.991, 10.967], [9.056, 4.447, 12.754], [10.483, 0.13, 6.019], [10.061, 7.66, 13.767], [7.74, 1.018, 5.902], [6.879, 6.454, 7.045], [4.402, 2.863, 6.061], [0.426, 1.409, 6.889], [0.549, 1.255, 13.227], [3.821, 6.833, 6.334], [3.861, 0.31, 5.291], [4.486, 2.122, 11.087], [9.447, 6.807, 14.985], [8.003, 7.577, 6.717], [0.567, 2.962, 7.281], [3.082, 6.84, 7.812], [0.807, 4.069, 10.057], [7.867, 2.301, 6.888], [8.279, 9.181, 8.914], [9.19, 0.723, 5.148], [6.716, 6.516, 8.665], [3.444, 5.372, 5.707], [4.472, 10.071, 8.34], [1.948, 3.514, 6.706], [7.078, 8.136, 17.243], [4.026, 10.392, 9.855], [2.856, 9.693, 5.937], [9.928, 6.868, 12.332], [9.798, 1.404, 10.927], [3.293, 5.724, 8.992], [6.49, 8.166, 10.832], [0.685, 1.649, 11.679], [8.104, 3.951, 8.908], [0.556, 2.949, 8.899], [3.469, 4.04, 6.657], [6.025, 9.329, 13.217], [7.447, 10.14, 6.684], [4.657, 10.02, 17.784], [5.488, 3.342, 11.376], [4.968, 0.703, 14.778], [4.146, 5.919, 11.958], [2.816, 5.936, 12.925], [3.98, 4.497, 8.162], [5.157, 0.792, 7.515], [1.949, 5.081, 9.591], [6.65, 0.171, 10.126], [3.577, 0.763, 11.113], [7.414, 4.981, 6.62], [8.73, 10.244, 14.473], [9.05, 8.968, 13.569], [7.381, 6.599, 18.609], [7.627, 10.226, 15.71], [7.623, 1.636, 18.754], [0.228, 5.305, 17.281], [3.464, 2.122, 16.845], [2.75, 2.401, 14.387], [0.386, 8.388, 17.292], [0.417, 3.625, 14.906], [5.533, 5.857, 15.517], [9.284, 2.68, 19.248], [2.242, 9.535, 22.864], [5.648, 7.988, 19.186], [2.239, 2.851, 21.338], [6.79, 1.762, 15.138], [5.739, 8.1, 21.344], [9.045, 9.293, 17.194], [3.99, 6.697, 20.858], [5.709, 2.329, 19.168], [9.241, 9.532, 22.869], [7.489, 9.219, 21.051], [2.239, 1.475, 22.811], [9.162, 7.653, 19.045], [2.312, 7.87, 19.171], [3.992, 0.186, 22.436], [1.075, 1.484, 15.13], [5.9, 4.382, 16.759], [2.24, 6.726, 22.814], [0.49, 9.219, 21.048], [0.493, 6.698, 20.857], [2.138, 0.225, 18.652], [0.49, 3.969, 21.046], [5.74, 2.852, 21.338], [7.491, 0.185, 22.437], [2.238, 4.284, 22.865], [7.488, 6.699, 20.858], [9.97, 0.03, 15.509], [3.989, 1.448, 20.854], [7.49, 5.435, 22.437], [0.492, 1.447, 20.853], [9.24, 2.851, 21.338], [7.82, 5.263, 17.189], [5.741, 4.28, 22.868], [0.782, 2.374, 17.009], [3.99, 5.435, 22.439], [7.491, 1.447, 20.854], [3.9, 6.67, 14.905], [0.491, 5.435, 22.436], [9.24, 6.722, 22.811], [0.558, 1.517, 18.774], [3.99, 3.969, 21.05], [3.635, 7.39, 16.892], [9.24, 8.101, 21.342], [9.509, 0.292, 18.31], [3.993, 9.222, 21.047], [9.24, 1.471, 22.807], [7.802, 3.505, 14.719], [2.241, 8.102, 21.341], [3.849, 1.442, 18.619], [0.491, 0.186, 22.434], [5.796, 5.442, 18.761], [3.895, 6.314, 18.679], [1.136, 3.305, 11.521], [5.739, 9.529, 22.872], [3.76, 0.006, 12.525], [9.241, 4.282, 22.865], [2.275, 2.733, 19.188], [2.016, 4.129, 17.121], [5.27, 3.078, 15.311], [0.579, 6.813, 18.607], [5.741, 1.469, 22.806], [7.491, 3.969, 21.048], [5.737, 6.72, 22.813], [6.848, 2.833, 12.176], [7.153, 10.208, 18.481], [1.062, 8.181, 14.026], [4.002, 4.593, 17.49], [4.008, 2.099, 15.317], [3.685, 8.742, 14.408], [7.884, 3.649, 13.196], [2.52, 9.159, 17.351], [2.562, 5.245, 15.448], [7.173, 2.405, 16.978], [2.084, 10.265, 15.577], [2.112, 9.126, 14.511], [1.948, 4.189, 13.631], [5.065, 6.955, 12.78], [9.34, 4.853, 15.628], [5.969, 8.141, 12.242], [2.111, 5.397, 18.792], [7.901, 1.006, 11.44]]}, "structure_after_r2SCAN": {"cell_angstrom": [10.5, 10.5, 28.0], "elements": "Si Si O O O Si O Si Si O O Si O O Si O O O O O O Si O O Si Si Si Si O O O Si O O O O Si O Si O O O O O Si O O O Si O O Si O Si O O Si O O O Si O Si O O O O O Si O Si O Hf O Hf O O O O O O O O O Hf Hf Hf Hf O O O O O O O Hf Hf Hf O O O O O Hf Hf O O O O Hf O Hf O O O Hf O Hf Hf O Hf O O Hf O O O O Hf Hf Hf O Hf O O O O O Hf O Hf O O O O O O O Be O Be In O O O Be In O In Be O In", "tags": "110100111011100001001011010000100110001000000011011111000101111100111011111111111121212121222112112221222221222212122122121212212121112121111222111111111111111111", "positions_angstrom": [[9.154, 5.56, 11.557], [6.682, 9.081, 9.536], [6.332, 1.3, 5.128], [4.652, 4.431, 12.176], [5.314, 8.679, 8.335], [4.929, 1.329, 5.981], [7.964, 0.985, 13.382], [7.079, 5.123, 9.56], [4.478, 9.96, 13.614], [9.841, 3.925, 6.855], [5.836, 4.14, 9.926], [5.705, 9.148, 17.777], [10.061, 5.13, 10.291], [1.359, 10.039, 5.374], [8.41, 9.022, 7.322], [3.289, 8.158, 5.554], [5.456, 6.79, 6.351], [7.671, 5.72, 10.926], [3.045, 9.826, 7.567], [9.927, 9.384, 6.893], [4.056, 6.278, 10.291], [8.284, 3.799, 7.316], [1.843, 1.032, 10.8], [9.034, 4.397, 12.647], [10.483, 0.13, 6.019], [9.896, 7.688, 13.626], [7.74, 1.018, 5.902], [6.879, 6.454, 7.045], [4.402, 2.863, 6.061], [0.426, 1.409, 6.889], [0.346, 1.22, 13.039], [3.821, 6.833, 6.334], [3.861, 0.31, 5.291], [4.339, 2.147, 11.017], [9.212, 6.862, 14.829], [8.003, 7.577, 6.717], [0.567, 2.962, 7.281], [3.082, 6.84, 7.812], [0.758, 4.118, 10.005], [7.867, 2.301, 6.888], [8.279, 9.181, 8.914], [9.19, 0.723, 5.148], [6.716, 6.516, 8.665], [3.444, 5.372, 5.707], [4.472, 10.071, 8.34], [1.948, 3.514, 6.706], [6.76, 8.124, 16.938], [3.951, 10.379, 9.829], [2.856, 9.693, 5.937], [9.805, 6.871, 12.214], [9.665, 1.491, 10.728], [3.284, 5.726, 8.972], [6.53, 8.17, 10.812], [0.54, 1.671, 11.516], [8.104, 3.951, 8.908], [0.556, 2.949, 8.899], [3.469, 4.04, 6.657], [5.863, 9.414, 13.067], [7.447, 10.14, 6.684], [4.374, 10.042, 17.516], [5.391, 3.338, 11.255], [4.761, 0.718, 14.625], [4.123, 5.944, 11.873], [2.748, 5.948, 12.76], [3.98, 4.497, 8.162], [5.157, 0.792, 7.515], [1.948, 5.098, 9.6], [6.539, 0.162, 9.978], [3.423, 0.79, 11.016], [7.414, 4.981, 6.62], [8.579, 10.274, 14.275], [8.915, 9.005, 13.366], [7.095, 6.61, 18.325], [7.442, 10.226, 15.481], [7.352, 1.587, 18.488], [-0.047, 5.294, 17.045], [3.133, 2.14, 16.556], [2.577, 2.39, 14.085], [0.137, 8.384, 17.046], [0.297, 3.662, 14.762], [5.324, 5.842, 15.367], [8.991, 2.658, 18.979], [1.947, 9.532, 22.584], [5.352, 7.997, 18.911], [1.944, 2.848, 21.058], [6.585, 1.785, 14.886], [5.444, 8.097, 21.064], [8.775, 9.26, 16.958], [3.695, 6.693, 20.578], [5.425, 2.322, 18.876], [8.946, 9.528, 22.588], [7.194, 9.215, 20.771], [1.944, 1.472, 22.53], [8.869, 7.664, 18.753], [2.028, 7.864, 18.917], [3.697, 0.182, 22.155], [0.921, 1.495, 14.92], [5.664, 4.344, 16.577], [1.945, 6.722, 22.533], [0.195, 9.215, 20.768], [0.198, 6.694, 20.577], [1.858, 0.225, 18.397], [0.195, 3.965, 20.765], [5.445, 2.848, 21.058], [7.196, 0.181, 22.156], [1.942, 4.28, 22.584], [7.193, 6.695, 20.577], [9.793, 0.055, 15.33], [3.694, 1.444, 20.574], [7.195, 5.432, 22.157], [0.197, 1.443, 20.572], [8.945, 2.847, 21.058], [7.577, 5.245, 16.972], [5.446, 4.276, 22.587], [0.488, 2.352, 16.776], [3.694, 5.432, 22.159], [7.196, 1.443, 20.573], [3.727, 6.68, 14.726], [0.196, 5.431, 22.156], [8.945, 6.718, 22.531], [0.262, 1.488, 18.506], [3.695, 3.966, 20.77], [3.41, 7.4, 16.685], [8.945, 8.097, 21.062], [9.22, 0.25, 18.094], [3.698, 9.218, 20.767], [8.945, 1.467, 22.526], [7.615, 3.532, 14.524], [1.946, 8.098, 21.061], [3.556, 1.458, 18.331], [0.196, 0.182, 22.154], [5.539, 5.44, 18.54], [3.634, 6.29, 18.433], [1.026, 3.328, 11.456], [5.444, 9.526, 22.592], [3.527, 0.019, 12.424], [8.946, 4.278, 22.585], [1.983, 2.729, 18.919], [1.754, 4.117, 16.871], [5.054, 3.086, 15.085], [0.302, 6.801, 18.344], [5.446, 1.466, 22.525], [7.196, 3.966, 20.768], [5.442, 6.717, 22.533], [6.757, 2.82, 12.028], [6.869, 10.165, 18.218], [0.91, 8.159, 13.888], [3.75, 4.543, 17.298], [3.799, 2.109, 15.06], [3.526, 8.742, 14.241], [7.796, 3.632, 13.013], [2.24, 9.145, 17.114], [2.376, 5.263, 15.244], [6.938, 2.384, 16.731], [1.905, 10.275, 15.344], [1.958, 9.135, 14.299], [1.785, 4.218, 13.436], [5.003, 6.99, 12.717], [9.125, 4.865, 15.394], [5.906, 8.173, 12.174], [1.839, 5.402, 18.527], [7.802, 1.005, 11.26]]}, "run_times": ["melt and quench of 2 cells with the learned potential PET-MAD, 64 runs (162 atoms): 2,107 to 5,176 s each on 4 vCPUs (AMD EPYC, Intel Xeon).", "r²SCAN relaxation, 128 runs (162 atoms): 114 to 849 s each on 16 vCPUs (AMD EPYC, Intel Xeon).", "HSE06 single point, 4 runs (162 atoms): 663 to 802 s each on 16 vCPUs (Intel Xeon)."]}